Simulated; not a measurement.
{"formula": "YAlSn", "space_group": "Cmcm", "property": "electric field gradients and quadrupole couplings", "method": {"name": "r²SCAN", "program": "dft", "known_error": "In our tests on 74 crystals, 83 quadrupole couplings of various elements lay typically 10% from the measured ones, and within 25% four times in five, though small ones can be far off."}, "notes": ["The gradients are for atoms at rest. Vzz is the tensor's principal value of largest size. A coupling is the size of eQVzz/h, for the isotope's tabulated quadrupole moment Q (Stone, IAEA, INDC(NDS)-0833, 2021).", "Spin–orbit coupling is left out, which can move the gradients at and beside Sn. In our tests it moved some heavy elements' by next to nothing, and Bi's in Bi₂Se₃ by over half."], "caution": "Some of these results are doubtful; see the notes after them.", "structure": {"cell": {"a": 4.236, "b": 11.053, "c": 6.054}, "sites": [["Y", "4c", 0, 0.324, 0.25], ["Al", "4a", 0, 0, 0], ["Sn", "4c", 0, 0.6153, 0.25]], "relaxed_in": "r²SCAN", "starting_structure": "a calculated one from the Alexandria database"}, "values": {"sites": {"Y": {"Vzz_1e21_V_per_m2": 1.7, "asymmetry": 0.51}, "Al": {"Vzz_1e21_V_per_m2": -1.77, "asymmetry": 0.85, "Vzz_axis": "at 84° to its shortest bond (to Sn)", "isotope": "27Al", "quadrupole_coupling_size_MHz": 6.26, "highest_NQR_line_MHz": 1.7}, "Sn": {"Vzz_1e21_V_per_m2": 10.7, "asymmetry": 0.06}}}, "ground_state": {"method": "r²SCAN", "program": "dft", "energy_above_hull_meV_per_atom": 53, "magnetic_order": "none"}, "notes_on_the_results": {"notes": ["By Löwdin's projections, Al's p orbital along the axis of Vzz holds 0.87 electrons, and the two across it 0.64 each on average. These counts move charge from anions to cations, so they compare only between sites with like neighbours, and to about 0.03 electron. In our tests such counts followed large changes of a gradient, but not always those of about 10%.", "At Y and Sn, a coarser mesh of k-points may change the gradient by up to a quarter, or by 0.04 × 10²¹ V/m² where it is small.", "Where the asymmetry is near 1, Vzz's sign and axis say little."]}, "run_times": {"this_property": ["r²SCAN single point with electric field gradients (6 atoms, 3,000 k-points): 14 s on 16 vCPUs (AMD EPYC).", "r²SCAN single point with electric field gradients (6 atoms, 1,296 k-points): 27 s on 4 vCPUs (AMD EPYC).", "r²SCAN single point (6 atoms, 600 k-points): 21 s on 4 vCPUs (AMD EPYC).", "Together these used 6.9 vCPU-minutes."]}}